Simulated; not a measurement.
{"formula": "RuIn3", "space_group": "P4_2/mnm", "property": "relaxed structure and ground state", "method": {"name": "r²SCAN", "program": "VASP 6.6.1", "in_general": "The crystal is relaxed with density functional theory in VASP, a plane-wave PAW code, using r²SCAN, a meta-GGA functional, with spin. DFT starts from a learned potential's guess (PET-MAD or PET-OMat) where that lies near the starting structure, and from the starting structure too where the guess goes far. A few collinear magnetic orders are tried wherever a moment survives, and the relaxation keeps the starting symmetry unless such an order lowers it. All this is at 0 K, for perfectly ordered crystals, without zero-point energy, spin–orbit coupling, a Hubbard U or long-range dispersion forces. VASP gives the energies, forces and stresses, and our own optimiser moves the atoms and the cell, with the stress corrected for the finite cutoff."}, "structure": {"cell": {"a": 7.021, "c": 7.301}, "sites": [["Ru", "4f", 0.1559, 0.1559, 0], ["In", "4c", 0, 0.5, 0], ["In", "8j", 0.3445, 0.3445, 0.2636]], "relaxed_in": "r²SCAN", "starting_structure": "a calculated one from the Materials Project", "before_relaxation": {"space_group": "P4_2/mnm", "cell": {"a": 7.029, "c": 7.314}, "sites": [["Ru", "4f", 0.1559, 0.1559, 0], ["In", "4c", 0, 0.5, 0], ["In", "8j", 0.3447, 0.3447, 0.2635]]}}, "values": {"volume_Å3_per_atom": 22.5, "density_g_per_cm3": 8.22, "formation_energy_eV_per_atom": -0.242, "cohesive_energy_eV_per_atom": 3.61, "band_gap_eV": 0.39, "least_direct_gap_eV": 0.77, "magnetic_order": "none"}, "notes_on_the_results": {"notes": ["Relaxed RuIn₃: space group P4_2/mnm, 16 atoms in the primitive cell, 22.50 Å³ per atom, 8.22 g/cm³", "Neighbours: Ru has 8 In (2 at 2.65, 2 at 2.69 and 4 at 2.79 Å) and 1 Ru at 3.10 Å. In1 has 2 Ru at 2.65 Å (180° apart) and 8 In (4 at 3.17 and 4 at 3.28 Å). In2 has 3 Ru (1 at 2.69 and 2 at 2.79 Å) and 6 In at 3.09 to 3.45 Å.", "Formation energy: −0.242 eV per atom, from hcp Ru (space group P6_3/mmc) and tetragonal In (space group I4/mmm).", "Magnetism: no moments survive from a start with parallel spins.", "Band gap (r²SCAN): 0.39 eV, indirect, from a point near k = (0.46, 0.42, 0.5) to a point near k = (0, 0, 0.4). The least direct gap is 0.77 eV, at a point near k = (0.4, 0.4, 0). Here k is in the reciprocal axes of the conventional cell."]}, "run_times": {"this_calculation": ["VASP, r²SCAN single point, 3 runs (16 atoms): from 10 min (3×3×3 k-mesh, spin-polarised, light settings) to 27 min (64 k-points) on 4 vCPUs, summing to 57 min.", "The learned potential PET-OMat, finite-difference Hessian to precondition DFT's relaxation (16 atoms): 11 s on 4 vCPUs (AMD EPYC).", "VASP, r²SCAN relaxation (16 atoms, 36 k-points, 2 steps): 8.1 min on 16 vCPUs (Intel Xeon).", "VASP, r²SCAN single point with band energies (16 atoms, 54 k-points, bands at 113 k-points): 33 min on 16 vCPUs (AMD EPYC).", "Together these used 15 vCPU-hours."]}}